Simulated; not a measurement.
{"formula": "Tl2Hg3S4", "space_group": "C2/c", "property": "relaxed structure and ground state", "method": {"name": "BEEF-vdW", "program": "VASP 6.6.1", "in_general": "The crystal is relaxed with density functional theory in VASP, a plane-wave PAW code, using BEEF-vdW, a nonlocal van der Waals functional that was trained on molecules, solids and surfaces, with spin. DFT starts from a learned potential's guess (PET-MAD or PET-OMat) where that lies near the starting structure, and from the starting structure too where the guess goes far. A few collinear magnetic orders are tried wherever a moment survives, and the relaxation keeps the starting symmetry unless such an order lowers it. All this is at 0 K, for perfectly ordered crystals, without zero-point energy, spin–orbit coupling or a Hubbard U. VASP gives the energies, forces and stresses, and our own optimiser moves the atoms and the cell, with the stress corrected for the finite cutoff.", "caveats": ["Spin–orbit coupling, which is left out, may narrow this gap. In our tests on 202 insulators with thallium, pooled over methods from PBE and r²SCAN to hybrids and G₀W₀, it took 0.15 eV off the gap in the median, and up to 1.0."]}, "values": {"volume_Å3_per_atom": 31.03, "density_g_per_cm3": 6.77, "formation_energy_eV_per_atom": -0.176, "band_gap_eV": 1.74, "least_direct_gap_eV": 1.95, "magnetic_order": "none"}, "structure": {"cell": {"a": 12.22, "b": 6.857, "c": 14.077, "beta": 108.7}, "sites": [["Tl", "8f", 0.2021, 0.0475, 0.0691], ["Hg", "4e", 0, 0.0813, 0.25], ["Hg", "8f", 0.0641, 0.4306, 0.6557], ["S", "8f", 0.0532, 0.2954, 0.4145], ["S", "8f", 0.1711, 0.1605, 0.7456]], "relaxed_in": "BEEF-vdW", "starting_structure": "a measured one from the Crystallography Open Database", "before_relaxation": {"space_group": "C2/c", "cell": {"a": 11.493, "b": 6.695, "c": 12.937, "beta": 114.98}, "sites": [["Tl", "8f", 0.174, 0.0785, 0.0494], ["Hg", "4e", 0, 0.1252, 0.25], ["Hg", "8f", 0.0616, 0.3869, 0.6522], ["S", "8f", 0.0871, 0.3527, 0.4256], ["S", "8f", 0.1787, 0.1093, 0.7566]]}}, "measured": ["The calculation began from the structure of COD 4000817 (Johnsen et al., Chemistry of Materials, 2011, doi:10.1021/cm2019857)."], "notes_on_the_results": {"notes": ["Relaxed Tl₂Hg₃S₄: space group C2/c, 18 atoms in the primitive cell, 31.03 Å³ per atom, 6.77 g/cm³", "Neighbours: Tl has 5 S at 2.99 to 3.62 Å and 1 Tl at 3.79 Å. Hg1 has 4 S (2 at 2.64 and 2 at 2.68 Å) [HgS₄ tetrahedron, angles 104 to 113°]. Hg2 has 2 S at 2.38 Å (172° apart) [2 more S at 3.47 to 3.48 Å]. S1 has 2 Hg at 2.38 and 2.64 Å (97° apart) and 2 Tl at 3.32 and 3.40 Å. S2 has 2 Hg at 2.38 and 2.68 Å (101° apart) and 2 Tl at 2.99 and 3.26 Å. The shortest Hg–Hg distance is 3.49 Å.", "DFT ends in this structure from a learned potential's guess, which lay near the starting structure.", "Formation energy: −0.176 eV per atom, from hcp Tl (space group P6_3/mmc), fcc Hg (space group Fm-3m, not its usual form; BEEF-vdW hardly binds mercury, so this is a much expanded insulator, and not the metal) and orthorhombic S₈ (space group Fddd).", "Magnetism: no moments survive from a start with parallel spins.", "Band gap (BEEF-vdW): 1.74 eV, indirect, from a point near k = (1, 0.27, 0) to a point near k = (0, 0.09, 0). The least direct gap is 1.95 eV, at a point near k = (0, 0.16, 0). Spin–orbit coupling, which is left out, may narrow this gap. In our tests on 202 insulators with thallium, pooled over methods from PBE and r²SCAN to hybrids and G₀W₀, it took 0.15 eV off the gap in the median, and up to 1.0. Here k is in the reciprocal axes of the conventional cell."]}, "run_times": {"this_calculation": ["VASP, BEEF-vdW single point (18 atoms, 15 k-points, spin-polarised, light settings): 2.8 min on 32 vCPUs (AMD EPYC).", "The learned potential PET-OMat, finite-difference Hessian to precondition DFT's relaxation, 3 runs (18 atoms): 9 to 10 s each on 4 vCPUs (AMD EPYC), summing to 29 s.", "VASP, BEEF-vdW relaxation, 3 runs (18 atoms): from 3.5 min (15 k-points, 3 steps) to 16 min (15 k-points, 10 steps) on 32 vCPUs, summing to 28 min.", "VASP, BEEF-vdW single point with band energies (18 atoms, 24 k-points, bands at 95 k-points): 8.3 min on 32 vCPUs (AMD EPYC).", "Together these used 21 vCPU-hours."]}}